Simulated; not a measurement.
{"formula": "NiPt", "space_group": "Pm", "property": "orbital make-up of the electronic states", "method": {"name": "r²SCAN, with Löwdin's projections of the states", "program": "our DFT code", "known_error": "In our tests on 61 crystals, our DFT code and VASP agreed within 0.05 eV on a centre and 1 point on a share nine times in ten, but another choice of orbitals often changes a share by 10 to 60% of itself, and typically moves a centre by 0.1 eV, or by 0.3 for an early metal's d and 0.7 for a metal's p."}, "notes": ["Our DFT code projects the states on free atoms' orbitals, made orthogonal by Löwdin's method, and our own script averages over energy, so counts and shares are approximate.", "A shell's centre is the mean energy of the middle 80% of its filled states, over all its element's atoms, and its marks are the means around their 10% and 90% points. Its count includes its share of the bonds, so a formally empty shell has one too.", "Energies are from the Fermi level, and states are counted down to −12 eV. A shell may have gaps between its marks, so its centre is a mean and needn't be a level. Weight in a distant band can pull a mark far out, and the centre too.", "Densities of states are of both spins, and are converged to about 5%, except beside narrow peaks and in dips. Those at the Fermi level are averaged over about 0.1 eV, so beside a steep edge they take in its tail.", "The rest of the states lies in shells that aren't named, such as most elements' outer s, or in no orbital, as between the atoms. Most metals' empty p shells aren't projected on, so their neighbours' counts and shares take in part of that weight.", "These states are calculated without spin–orbit coupling, which would split Pt 5d.", "The remaining notes are on the crystal's structure and ground state.", "r²SCAN can give a metal moments that are too large, or that the real one lacks, and can choose the wrong order."], "caution": "The crystal's structure or ground state is in some doubt; see the notes after the results.", "structure": {"cell": {"a": 7.891, "b": 2.706, "c": 7.935, "beta": 109.61}, "sites": [["Ni", "1a", 0, 0, 0], ["Ni", "1a", 0.0003, 0, 0.3347], ["Ni", "1a", 0.4882, 0, 0.5057], ["Ni", "1a", 0.4991, 0, 0.8295], ["Ni", "1b", 0.257, 0.5, 0.5924], ["Ni", "1b", 0.757, 0.5, 0.4198], ["Pt", "1a", 0.5113, 0, 0.186], ["Pt", "1a", 0.9999, 0, 0.6535], ["Pt", "1b", 0.2418, 0.5, 0.2657], ["Pt", "1b", 0.255, 0.5, 0.916], ["Pt", "1b", 0.7331, 0.5, 0.7385], ["Pt", "1b", 0.7635, 0.5, 0.0888]], "relaxed_in": "r²SCAN", "starting_structure": "a calculated one from the Alexandria database"}, "values": {"filled_shells": {"Ni 3d": {"electrons_per_atom": 8.7, "centre_eV": -2.23, "lower_mark_eV": -4.4, "upper_mark_eV": -0.7}, "Pt 5d": {"electrons_per_atom": 9.0, "centre_eV": -3.68, "lower_mark_eV": -6.1, "upper_mark_eV": -0.9}}, "states_at_the_fermi_level_per_eV_per_atom": 0.77, "mean_states_per_eV_per_atom_in_ranges_from_the_fermi_level": {"−1.5 to 0 eV": 1.5, "−0.3 to 0 eV": 0.84, "0 to 0.3 eV": 0.77, "0 to 1.5 eV": 0.63}, "shares_at_the_fermi_level_percent": {"Ni 3d": 55, "Pt 5d": 34, "the rest": 11}, "states_at_the_fermi_level_per_eV_per_atom_of_its_element": {"Ni 3d": 0.84, "Pt 5d": 0.52}}, "ground_state": {"method": "r²SCAN", "program": "our DFT code", "energy_above_hull_meV_per_atom": 37, "magnetic_order": "ferromagnetic"}, "notes_on_the_results": {"notes": ["Within 1.5 eV of the Fermi level the density of states, per eV and atom and averaged over about 0.1 eV, is highest (2.14) at the lower end of that range. Within 1.5 eV of the Fermi level it is lowest (0.28) at the upper end of that range.", "The remaining notes are on the crystal's structure and ground state.", "The crystal lies 37 meV per atom above another structure of this formula, one from the Materials Project in space group P4/mmm."]}, "run_times": {"this_property": ["Our DFT code, r²SCAN single point with density of states (12 atoms, 325 k-points, 1,944-point k-mesh for the density of states, spin-polarised): 5.1 min on 16 vCPUs (AMD EPYC)."]}}